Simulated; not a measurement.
{"formula": "Na2MgPuCl8", "space_group": "P2/m", "property": "magnetic ground state among collinear orders", "method": {"name": "r²SCAN+rVV10", "program": "dft", "known_error": "On compounds of Ce, Yb and the actinides in our tests, it told rightly whether a magnet has a net moment or is an antiferromagnet in 29 of 41, and gave moments to 30 of 43 that have no magnetic order."}, "notes": ["The moments are spins alone, and a site's is that within a sphere whose radius is about 0.4 of its atom's shortest bond.", "A label such as Cl2 counts that element's sites, in the structure's order.", "The values with spin–orbit coupling rest on a further run, with no atom moved and the spins started along c. All the others leave it out. A small change in an actinide's spin doesn't show that the coupling matters little.", "A partly filled 5f shell has several states in r²SCAN, and a calculation can end in one that is up to 0.1 eV per atom above the lowest, with another gap and another ranking of the magnetic orders.", "The moments on plutonium are the spins alone, without the orbital moment, which opposes the spin and is usually as large or larger. The real moments on plutonium, and their order, may be quite different, or they may vanish.", "r²SCAN puts the filled 5f levels of plutonium too high and the empty ones too low, so the real gap may be much wider than r²SCAN's, as it was by 1.5 to 2 eV in our tests of three dioxides."], "caution": "Some of these results are doubtful; see the notes after them.", "structure": {"cell": {"a": 6.042, "b": 7.913, "c": 6.396, "beta": 92.94}, "sites": [["Na", "2i", 0, 0.2303, 0], ["Mg", "1g", 0.5, 0, 0.5], ["Pu", "1h", 0.5, 0.5, 0.5], ["Cl", "2m", 0.2587, 0, 0.1936], ["Cl", "2n", 0.2444, 0.5, 0.164], ["Cl", "4o", 0.2729, 0.2493, 0.6499]], "relaxed_in": "r²SCAN+rVV10", "starting_structure": "a calculated one from the Alexandria database"}, "values": {"magnetic_order": "ferromagnetic", "kind_of_order_is_decided_in_this_method": false, "net_moment_μB_per_formula_unit": 4.0, "magnetisation_T": 0.15, "site_moments_μB": {"Pu": 3.87, "Cl2": -0.03}, "with_spin_orbit": {"sizes_of_spin_moments_μB": {"Pu": 3.68}, "net_spin_moment_μB_per_formula_unit": 3.86}, "without_it_on_the_same_k_points": {"sizes_of_spin_moments_μB": {"Pu": 3.87}, "net_spin_moment_μB_per_formula_unit": 4.0}, "list_of_orders": [{"order": "parallel spins", "energy_meV_per_magnetic_atom": 0}, {"order": "spins opposed in none of the Pu–Pu pairs at 6.04 Å, none at 6.40 Å and all at 7.91 Å", "energy_meV_per_magnetic_atom": 0.1}, {"order": "spins opposed in all of the Pu–Pu pairs at 6.04 Å, all at 6.40 Å and none at 7.91 Å", "energy_meV_per_magnetic_atom": 0.2}, {"order": "spins opposed in all of the Pu–Pu pairs at 6.04 Å, all at 6.40 Å and all at 7.91 Å", "energy_meV_per_magnetic_atom": 0.2}]}, "ground_state": {"method": "r²SCAN+rVV10", "program": "dft", "energy_above_hull_meV_per_atom": 42}, "notes_on_the_results": {"notes": ["A run with spin–orbit coupling can settle in several states, so it was started both afresh and from the saved density of a run without the coupling. The start from the density gives the values with the coupling, since it ended 22 meV per Pu atom below the fresh start, which had a gap of 1.16 eV. These starts can't rule out a still lower state. Each run that read the density was on the DFT code, and its time includes a repeat of the run that saved it.", "By their coarse meshes of k-points, the list's energies can be several meV off.", "The lowest orders that were compared lie within 1 meV per magnetic atom of each other, so in this method the crystal would order only below about 10 K, if at all, unless other pairs of spins couple more strongly.", "The magnetic order is undecided, since the lowest states are too close to rank with confidence. One of them has opposed spins and no net moment, and the values are for another.", "This is the lowest state found from eight collinear starts. The list's distances and energies, per Pu, are from rougher runs with fewer k-points, on the structure relaxed from parallel spins. With the full k-points, and relaxed only where that promised a gain, the best other state lies 0.1 meV per Pu higher. In the rougher runs, an opposed order at +0.7 meV per Pu has a gap in r²SCAN+rVV10 that is 0.07 eV wider than parallel spins'. The list leaves out further states, from +0.5 up."]}}